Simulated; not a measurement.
{"formula": "Co(IO3)2", "space_group": "P2_1", "property": "infrared spectrum", "method": {"name": "r²SCAN, from the harmonic vibrations at Γ and the Born charges, with those charges from Berry phases, and with the electronic permittivity in HSE06", "program": "dft", "known_error": "In our tests of r²SCAN on 200 measured infrared and Raman lines of 41 crystals, half of the frequencies were within 1.6% and nine in ten within 7%, soft ones worst, but no intensity was compared with a measurement; none of those tests was on a magnet."}, "notes": ["In our tests HSE06's electronic permittivity was 5% below the measured one in MnO, and 7 to 25% below PBEsol+U's in four oxides.", "By symmetry, the optical modes are 26A + 25B, seen in both Raman and infrared spectra.", "Only a few kinds of bond are examined in naming a mode's motion, so it may also stretch others.", "The lines are at their harmonic, transverse frequencies. Stability away from Γ wasn't calculated. Intensities are areas, averaged over directions and for a mole of the formula as it's written. A relative one has the largest as 100. Brackets give the direction of the field that is absorbed. Only the main shares of the kinetic energy are given.", "The values leave out spin–orbit coupling.", "The remaining notes are on the crystal's structure and ground state.", "r²SCAN can choose the wrong magnetic order, or give one to a crystal that really has none."], "caution": "Some of these results are doubtful; see the notes after them.", "structure": {"cell": {"a": 5.505, "b": 5.097, "c": 9.442, "beta": 90.24}, "sites": [["Co", "2a", 0.2333, 0, 0.246], ["I", "2a", 0.2613, 0.4339, 0.5677], ["I", "2a", 0.2678, 0.9118, 0.9009], ["O", "2a", 0.0164, 0.7681, 0.376], ["O", "2a", 0.088, 0.7144, 0.7772], ["O", "2a", 0.1489, 0.7866, 0.0678], ["O", "2a", 0.3384, 0.2192, 0.4198], ["O", "2a", 0.4491, 0.2245, 0.1047], ["O", "2a", 0.4663, 0.2817, 0.6964]], "relaxed_in": "r²SCAN", "starting_structure": "a calculated one from the Materials Project"}, "values": {"infrared_active_lines": 51, "strongest_line_cm-1": 706, "its_intensity_km_per_mol": 1384, "total_intensity_km_per_mol": 5249, "highest_polar_longitudinal_frequency_cm-1": 806, "lines": [{"frequency_cm-1": 64, "symmetry": "A (∥ b)", "relative_intensity": 0, "raman_active": true, "kinetic_energy": "I 63%, O 34%", "motion": "shifts IO₃ groups"}, {"frequency_cm-1": 72, "symmetry": "B (⊥ b)", "relative_intensity": 0, "raman_active": true, "kinetic_energy": "O 43%, I 32%, Co 25%"}, {"frequency_cm-1": 88, "symmetry": "B (⊥ b)", "relative_intensity": 0, "raman_active": true, "kinetic_energy": "I 61%, O 20%, Co 19%", "motion": "shifts IO₃ groups"}, {"frequency_cm-1": 89, "symmetry": "A (∥ b)", "relative_intensity": 0, "raman_active": true, "kinetic_energy": "I 56%, O 29%, Co 15%", "motion": "shifts IO₃ groups"}, {"frequency_cm-1": 105, "symmetry": "A (∥ b)", "relative_intensity": 0, "raman_active": true, "kinetic_energy": "I 63%, O 29%", "motion": "shifts IO₃ groups"}, {"frequency_cm-1": 112, "symmetry": "B (⊥ b)", "relative_intensity": 0, "raman_active": true, "kinetic_energy": "I 69%, O 28%", "motion": "shifts IO₃ groups"}, {"frequency_cm-1": 118, "symmetry": "A (∥ b)", "relative_intensity": 0, "raman_active": true, "kinetic_energy": "I 52%, O 35%", "motion": "shifts IO₃ groups"}, {"frequency_cm-1": 127, "symmetry": "B (⊥ b)", "relative_intensity": 0, "raman_active": true, "kinetic_energy": "I 68%, O 26%", "motion": "shifts IO₃ groups"}, {"frequency_cm-1": 140, "symmetry": "A (∥ b)", "relative_intensity": 0, "raman_active": true, "kinetic_energy": "I 67%, O 31%", "motion": "shifts IO₃ groups"}, {"frequency_cm-1": 151, "symmetry": "B (⊥ b)", "relative_intensity": 0, "raman_active": true, "kinetic_energy": "O 53%, I 41%"}, {"frequency_cm-1": 152, "symmetry": "A (∥ b)", "relative_intensity": 0, "raman_active": true, "kinetic_energy": "O 56%, I 37%", "motion": "turns IO₃ groups"}, {"frequency_cm-1": 158, "symmetry": "B (⊥ b)", "relative_intensity": 2, "raman_active": true, "kinetic_energy": "O 87%", "motion": "turns IO₃ groups"}, {"frequency_cm-1": 166, "symmetry": "A (∥ b)", "relative_intensity": 0, "raman_active": true, "kinetic_energy": "O 46%, Co 36%, I 18%"}, {"frequency_cm-1": 172, "symmetry": "A (∥ b)", "relative_intensity": 0, "raman_active": true, "kinetic_energy": "O 56%, I 25%, Co 19%", "motion": "turns IO₃ groups"}, {"frequency_cm-1": 174, "symmetry": "B (⊥ b)", "relative_intensity": 0, "raman_active": true, "kinetic_energy": "O 76%, I 18%", "motion": "turns IO₃ groups"}, {"frequency_cm-1": 178, "symmetry": "A (∥ b)", "relative_intensity": 0, "raman_active": true, "kinetic_energy": "O 52%, I 26%, Co 22%"}, {"frequency_cm-1": 194, "symmetry": "A (∥ b)", "relative_intensity": 0, "raman_active": true, "kinetic_energy": "O 86%", "motion": "turns IO₃ groups"}, {"frequency_cm-1": 201, "symmetry": "B (⊥ b)", "relative_intensity": 0, "raman_active": true, "kinetic_energy": "O 46%, Co 41%"}, {"frequency_cm-1": 204, "symmetry": "A (∥ b)", "relative_intensity": 0, "raman_active": true, "kinetic_energy": "Co 67%, O 24%"}, {"frequency_cm-1": 208, "symmetry": "B (⊥ b)", "relative_intensity": 0, "raman_active": true, "kinetic_energy": "Co 39%, O 31%, I 29%"}, {"frequency_cm-1": 223, "symmetry": "B (⊥ b)", "relative_intensity": 1, "raman_active": true, "kinetic_energy": "O 68%, Co 22%", "motion": "turns IO₃ groups"}, {"frequency_cm-1": 232, "symmetry": "A (∥ b)", "relative_intensity": 2, "raman_active": true, "kinetic_energy": "O 67%, Co 27%"}, {"frequency_cm-1": 234, "symmetry": "B (⊥ b)", "relative_intensity": 3, "raman_active": true, "kinetic_energy": "O 72%, Co 16%", "motion": "turns IO₃ groups"}, {"frequency_cm-1": 243, "symmetry": "A (∥ b)", "relative_intensity": 0, "raman_active": true, "kinetic_energy": "O 83%", "motion": "turns IO₃ groups"}, {"frequency_cm-1": 254, "symmetry": "B (⊥ b)", "relative_intensity": 11, "raman_active": true, "kinetic_energy": "O 63%, Co 35%"}, {"frequency_cm-1": 257, "symmetry": "B (⊥ b)", "relative_intensity": 18, "raman_active": true, "kinetic_energy": "O 62%, Co 35%"}, {"frequency_cm-1": 271, "symmetry": "A (∥ b)", "relative_intensity": 0, "raman_active": true, "kinetic_energy": "O 81%, Co 15%", "motion": "turns IO₃ groups"}, {"frequency_cm-1": 317, "symmetry": "A (∥ b)", "relative_intensity": 14, "raman_active": true, "kinetic_energy": "O 88%", "motion": "bends IO₃ groups"}, {"frequency_cm-1": 318, "symmetry": "B (⊥ b)", "relative_intensity": 15, "raman_active": true, "kinetic_energy": "O 86%", "motion": "bends IO₃ groups"}, {"frequency_cm-1": 332, "symmetry": "B (⊥ b)", "relative_intensity": 11, "raman_active": true, "kinetic_energy": "O 90%", "motion": "bends IO₃ groups"}, {"frequency_cm-1": 344, "symmetry": "A (∥ b)", "relative_intensity": 6, "raman_active": true, "kinetic_energy": "O 87%", "motion": "bends IO₃ groups"}, {"frequency_cm-1": 347, "symmetry": "A (∥ b)", "relative_intensity": 0, "raman_active": true, "kinetic_energy": "O 95%", "motion": "bends IO₃ groups"}, {"frequency_cm-1": 359, "symmetry": "B (⊥ b)", "relative_intensity": 6, "raman_active": true, "kinetic_energy": "O 92%", "motion": "bends IO₃ groups"}, {"frequency_cm-1": 385, "symmetry": "B (⊥ b)", "relative_intensity": 12, "raman_active": true, "kinetic_energy": "O 92%", "motion": "bends IO₃ groups"}, {"frequency_cm-1": 387, "symmetry": "A (∥ b)", "relative_intensity": 5, "raman_active": true, "kinetic_energy": "O 91%", "motion": "bends IO₃ groups"}, {"frequency_cm-1": 406, "symmetry": "A (∥ b)", "relative_intensity": 0, "raman_active": true, "kinetic_energy": "O 80%", "motion": "bends IO₃ groups"}, {"frequency_cm-1": 413, "symmetry": "B (⊥ b)", "relative_intensity": 7, "raman_active": true, "kinetic_energy": "O 90%", "motion": "bends IO₃ groups"}, {"frequency_cm-1": 415, "symmetry": "A (∥ b)", "relative_intensity": 20, "raman_active": true, "kinetic_energy": "O 90%", "motion": "bends IO₃ groups"}, {"frequency_cm-1": 436, "symmetry": "B (⊥ b)", "relative_intensity": 0, "raman_active": true, "kinetic_energy": "O 89%", "motion": "bends IO₃ groups"}, {"frequency_cm-1": 673, "symmetry": "B (⊥ b)", "relative_intensity": 25, "raman_active": true, "kinetic_energy": "O 89%", "motion": "stretches I–O antisymmetrically"}, {"frequency_cm-1": 690, "symmetry": "A (∥ b)", "relative_intensity": 2, "raman_active": true, "kinetic_energy": "O 88%", "motion": "stretches I–O antisymmetrically"}, {"frequency_cm-1": 700, "symmetry": "B (⊥ b)", "relative_intensity": 82, "raman_active": true, "kinetic_energy": "O 88%", "motion": "stretches I–O antisymmetrically"}, {"frequency_cm-1": 703, "symmetry": "A (∥ b)", "relative_intensity": 4, "raman_active": true, "kinetic_energy": "O 88%", "motion": "stretches I–O antisymmetrically"}, {"frequency_cm-1": 706, "symmetry": "B (⊥ b)", "relative_intensity": 100, "raman_active": true, "kinetic_energy": "O 89%", "motion": "stretches I–O antisymmetrically"}, {"frequency_cm-1": 714, "symmetry": "A (∥ b)", "relative_intensity": 5, "raman_active": true, "kinetic_energy": "O 89%", "motion": "stretches I–O antisymmetrically"}, {"frequency_cm-1": 723, "symmetry": "A (∥ b)", "relative_intensity": 11, "raman_active": true, "kinetic_energy": "O 89%", "motion": "stretches I–O antisymmetrically"}, {"frequency_cm-1": 737, "symmetry": "A (∥ b)", "relative_intensity": 9, "raman_active": true, "kinetic_energy": "O 91%", "motion": "stretches I–O"}, {"frequency_cm-1": 749, "symmetry": "B (⊥ b)", "relative_intensity": 1, "raman_active": true, "kinetic_energy": "O 92%", "motion": "stretches I–O symmetrically"}, {"frequency_cm-1": 758, "symmetry": "A (∥ b)", "relative_intensity": 0, "raman_active": true, "kinetic_energy": "O 91%", "motion": "stretches I–O"}, {"frequency_cm-1": 775, "symmetry": "B (⊥ b)", "relative_intensity": 0, "raman_active": true, "kinetic_energy": "O 92%", "motion": "stretches I–O symmetrically"}, {"frequency_cm-1": 790, "symmetry": "B (⊥ b)", "relative_intensity": 0, "raman_active": true, "kinetic_energy": "O 89%", "motion": "stretches I–O"}]}, "ground_state": {"method": "r²SCAN", "program": "dft", "energy_above_hull_meV_per_atom": 17, "magnetic_order": "ferromagnetic"}, "notes_on_the_results": {"notes": ["The second strongest line, at 700 cm⁻¹, is 82% as strong as the strongest, so a small error could make them change places.", "The Born charges, as means over directions and each element's atoms, are 2.54 for Co, 3.89 for I and −1.72 for O. A line's dipole needn't follow from the mean Born charges, since their principal values run from 1.97 to 2.87 for Co, from 2.96 to 4.69 for I and from −3.22 to −0.76 for O.", "The remaining notes are on the crystal's structure and ground state.", "Without a U, the gap in r²SCAN of a compound with moments on an open d shell can be several times too narrow."]}, "run_times": {"this_property": ["r²SCAN finite-difference Γ-point phonons with their ground state (18 atoms, 60 k-points, spin-polarised): 11 min on 16 vCPUs (AMD EPYC).", "r²SCAN single point with Berry-phase polarisation, 55 runs (18 atoms, 108 k-points, spin-polarised): 30 to 64 s each on 16 vCPUs, summing to 43 min.", "HSE06 single point (18 atoms, 18 k-points, spin-polarised): 67 s on 16 vCPUs (AMD EPYC).", "HSE06 DFPT permittivity and Born charges with their ground state (18 atoms, 18 k-points, further k-points of its own for the field's response, spin-polarised): 3.5 min on 32 vCPUs (AMD EPYC).", "Together these used 17 vCPU-hours."]}}